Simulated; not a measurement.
{"material": "amorphous SiO₂/largely crystalline HfO₂ with an oxide layer of 75% Ge and 25% Al", "family": "dipole layers between amorphous silica and largely crystalline hafnia", "design": {"dopant": "Ge", "codopant": "Al", "share": 25}, "added_cations_1e14_per_cm2": {"Al": 1.81, "Ge": 5.44}, "method": "Learned potentials made this structure. NEP89 quenched the two films, and PET-MAD relaxed them, and then, with every mass set to 25 u, melted the middle of the stack at 5000 K, held it at 3200 K for 4.5 ps, cooled it to 1400 K in 9 ps and then to 100 K, and relaxed it. r²SCAN at 500 eV (PAW, Γ point, dipole correction) then relaxed it for up to 12 steps, towards 0.12 eV/Å. Atoms tagged 0 stayed where the potentials put them, and those tagged 2 moved as one body. The undoped stacks' and crystalline oxides' values were calculated beforehand in the DFT code, with the same PAW files. A threshold shift is the vacuum step of a blank, which is the same stack with a layer of HfO₂, less this stack's.", "check_against_measurements": "This method missed its check: for six elements, differences between mean shifts were 0.32 V off, where 0.25 was allowed and predicting no change gives 0.44. That supports a large change's direction, and not its size. The other quantities are unchecked. Measured with Al alone, in other stacks: +40 mV for each 10¹⁴/cm² (Suarez-Segovia et al., IEEE Electron Device Letters), and +0.12 V for 0.56 nm of its oxide (Zheng et al., IEEE Transactions on Electron Devices, 2022). No measured shift was compared for Ge.", "limits": "There is no silicon channel, gate metal or fixed charge, and the layer was put at the interface by hand. The potentials have no explicit long-range electrostatics. PET-MAD's energies favour large dipoles more than r²SCAN's do, so it probably exaggerates differences between layers. The slab's free faces can set its gap. The melt's height is fixed by an assumed volume for each oxide, which the added thickness mostly repeats.", "note": "This is one small glass. Its step scatters from glass to glass by 0.6 to 1.2 V, depending on the layer, so only the mean of many is a prediction. A state's shares are as the DFT code divides it among the atoms, and another division would give other shares.", "zero_of_the_shifts": "The blank only adds HfO₂ to HfO₂, which should shift nothing, yet its vacuum step lies 0.26 ± 0.05 V from that of the stack with no layer, for an unknown cause. So the zero of these shifts is unsure by about that much, and those from the blank were mostly more negative than the measured ones.", "threshold_shift_of_all_cells_V": {"mean": 0.017, "standard_error": 0.077, "cells": 126, "mean_from_the_stack_with_no_layer": 0.277}, "r2SCAN": {"vacuum_step_hafnia_less_silica_eV": -0.228, "slab_gap_eV": 4.13, "highest_filled_state_shares": {"O": 0.95, "Si": 0.0, "Hf": 0.05, "Al": 0.0, "Ge": 0.0}, "lowest_empty_state_shares": {"O": 0.62, "Si": 0.06, "Hf": 0.11, "Al": 0.02, "Ge": 0.18}, "threshold_shift_V": -0.227, "largest_force_left_eV_per_angstrom": 0.102, "dopants": {"Al": {"effective_coordination_number": 3.89, "oxygen_bond_angstrom": 1.778, "share_of_its_oxygens_on_Si": 0.38, "share_of_its_oxygens_on_Hf": 0.38}, "Ge": {"effective_coordination_number": 4.25, "oxygen_bond_angstrom": 1.782, "share_of_its_oxygens_on_Si": 0.3, "share_of_its_oxygens_on_Hf": 0.57}}, "Si_O_Si_bridges": 42, "oxygens_on_one_Si": 12, "O_O_bonds": 0}, "structure_from_the_learned_potentials": {"cell_angstrom": [10.5, 10.5, 29.0], "elements": "O O Si Si Si O O O Si O O Si O O Si O Si O Si Si O O O O O Si O Si O O O O Si O Si Si O O Si O O O O Si O O O O O O Si O O Si O O O O O O Si O Si O Si Si O O O Si Si O O O O O O O Hf O O Hf O Hf O Hf Hf O Hf O Hf Hf O O Hf O O O Hf O O O O O O Hf O O Hf O O Hf O O Hf O Hf O Hf O Hf Hf Hf O Hf O Hf O O O Hf O O O O O O O O O Hf O O Hf O O O O O Al Ge Ge O Ge O O O O O Ge Al O O O O Ge Ge", "tags": "11100011100110011011101000011110000000100010011110101111001111101011100022111121112122111221121122212221122111211111211112212211121212112211111211111111111111111111111", "positions_angstrom": [[2.624, 4.043, 11.952], [9.768, 0.592, 10.574], [0.285, 5.924, 10.746], [5.177, 0.056, 6.813], [10.236, 8.836, 7.199], [8.065, 0.122, 8.512], [0.388, 1.808, 13.033], [2.37, 9.879, 10.211], [6.286, 7.692, 16.259], [1.141, 4.42, 7.593], [4.697, 5.555, 5.632], [1.854, 3.626, 10.577], [6.482, 6.096, 16.307], [2.021, 5.082, 5.228], [1.091, 3.98, 6.026], [0.799, 6.068, 12.304], [3.321, 4.987, 13.053], [6.965, 6.523, 6.776], [9.06, 9.989, 9.635], [6.05, 4.209, 9.474], [1.182, 6.43, 9.457], [5.476, 10.496, 8.376], [7.738, 6.938, 9.011], [4.266, 1.364, 6.414], [8.49, 2.088, 6.783], [3.159, 6.142, 5.758], [2.283, 10.496, 5.442], [5.453, 1.107, 9.578], [0.348, 4.292, 10.598], [1.587, 2.052, 10.346], [4.086, 7.789, 10.659], [9.384, 10.019, 6.403], [2.674, 8.983, 5.956], [4.204, 9.258, 6.534], [2.622, 1.268, 6.426], [8.585, 3.684, 6.44], [8.774, 4.814, 7.62], [2.877, 6.382, 7.345], [2.45, 0.895, 9.59], [6.706, 0.15, 6.207], [2.934, 7.616, 5.074], [1.292, 8.655, 6.788], [2.026, 8.343, 12.363], [8.154, 0.487, 6.934], [1.854, 2.555, 5.848], [8.233, 8.975, 10.587], [2.75, 4.375, 9.424], [4.354, 6.12, 12.57], [6.033, 2.585, 9.298], [9.471, 7.399, 7.006], [5.339, 3.104, 13.747], [7.084, 4.106, 5.849], [6.616, 7.084, 11.379], [5.336, 0.378, 12.396], [6.076, 0.516, 10.948], [1.94, 8.18, 15.258], [10.009, 3.853, 5.593], [5.543, 4.683, 7.996], [4.074, 9.901, 12.243], [9.354, 6.632, 10.865], [7.968, 7.387, 10.524], [5.088, 5.232, 10.305], [3.137, 8.956, 11.342], [2.164, 1.002, 7.986], [5.071, 6.577, 11.185], [2.068, 5.464, 8.409], [6.385, 10.328, 13.452], [3.92, 1.43, 9.911], [3.939, 3.92, 14.127], [8.352, 6.4, 7.638], [6.032, 5.204, 6.522], [10.206, 9.215, 8.78], [9.417, 3.306, 22.281], [1.912, 10.167, 21.662], [9.794, 3.268, 18.272], [6.091, 3.939, 12.58], [7.009, 8.576, 17.592], [0.096, 8.582, 19.73], [3.354, 8.567, 22.111], [0.377, 4.06, 14.609], [6.782, 1.928, 21.438], [8.99, 8.736, 18.506], [9.996, 8.651, 23.926], [5.958, 3.741, 20.951], [1.942, 1.572, 23.587], [3.123, 1.531, 21.924], [7.823, 10.039, 14.63], [4.883, 5.592, 21.073], [8.589, 1.762, 17.499], [4.171, 3.349, 22.077], [8.729, 1.388, 22.076], [0.666, 0.118, 19.935], [7.718, 9.023, 20.233], [6.853, 4.723, 22.822], [5.974, 10.445, 21.0], [1.162, 5.527, 16.707], [9.808, 7.001, 22.04], [7.255, 7.714, 23.852], [5.979, 6.587, 22.901], [2.274, 3.343, 18.03], [9.922, 10.142, 21.786], [1.547, 3.523, 21.788], [2.023, 8.619, 23.741], [10.08, 1.776, 20.439], [4.304, 4.516, 16.784], [0.668, 6.893, 23.501], [1.766, 6.783, 21.802], [2.037, 1.803, 20.104], [6.368, 7.412, 19.721], [2.478, 5.16, 19.922], [1.935, 4.998, 23.81], [2.351, 4.134, 16.0], [8.296, 6.833, 18.874], [7.264, 0.429, 16.384], [3.482, 1.65, 18.607], [9.224, 10.176, 13.255], [8.762, 5.211, 22.042], [6.301, 5.288, 19.063], [0.826, 3.482, 19.671], [1.956, 7.546, 17.912], [1.281, 6.956, 19.8], [3.066, 5.144, 22.102], [0.554, 3.355, 23.482], [4.814, 8.351, 16.433], [8.425, 8.51, 22.447], [9.938, 1.39, 23.769], [3.6, 8.799, 18.107], [10.335, 5.304, 19.902], [7.449, 3.599, 17.326], [7.422, 10.304, 22.445], [4.198, 5.095, 18.754], [9.958, 5.181, 23.822], [5.36, 9.368, 19.223], [5.439, 8.359, 21.664], [7.424, 6.769, 21.425], [2.91, 8.235, 20.159], [3.984, 6.734, 23.162], [4.35, 10.491, 22.349], [9.942, 7.996, 16.94], [7.112, 0.918, 18.829], [8.363, 4.849, 18.705], [4.412, 1.063, 20.235], [4.787, 3.255, 19.289], [0.73, 10.24, 23.375], [7.502, 4.363, 10.272], [1.812, 2.246, 15.599], [9.72, 0.186, 18.315], [2.266, 10.388, 18.53], [6.157, 3.145, 15.101], [10.196, 5.332, 13.614], [7.729, 3.85, 11.958], [6.196, 10.343, 17.773], [4.558, 0.396, 17.374], [0.902, 7.256, 16.378], [10.481, 6.856, 14.499], [7.228, 8.252, 15.065], [9.436, 1.588, 15.603], [8.716, 4.874, 12.908], [2.438, 5.786, 14.17], [0.293, 2.292, 14.725], [6.118, 4.365, 16.361], [4.606, 7.046, 18.663], [7.969, 4.11, 20.458], [4.808, 1.752, 13.061], [8.165, 2.172, 12.229], [1.55, 7.347, 13.716], [9.52, 1.049, 12.236]]}, "structure_after_r2SCAN": {"cell_angstrom": [10.5, 10.5, 29.0], "elements": "O O Si Si Si O O O Si O O Si O O Si O Si O Si Si O O O O O Si O Si O O O O Si O Si Si O O Si O O O O Si O O O O O O Si O O Si O O O O O O Si O Si O Si Si O O O Si Si O O O O O O O Hf O O Hf O Hf O Hf Hf O Hf O Hf Hf O O Hf O O O Hf O O O O O O Hf O O Hf O O Hf O O Hf O Hf O Hf O Hf Hf Hf O Hf O Hf O O O Hf O O O O O O O O O Hf O O Hf O O O O O Al Ge Ge O Ge O O O O O Ge Al O O O O Ge Ge", "tags": "11100011100110011011101000011110000000100010011110101111001111101011100022111121112122111221121122212221122111211111211112212211121212112211111211111111111111111111111", "positions_angstrom": [[2.716, 4.01, 11.928], [9.829, 0.61, 10.516], [0.322, 5.921, 10.746], [5.177, 0.056, 6.813], [10.236, 8.836, 7.199], [8.065, 0.122, 8.512], [0.553, 1.786, 12.954], [2.447, 9.887, 10.208], [6.501, 7.617, 16.178], [1.141, 4.42, 7.593], [4.697, 5.555, 5.632], [1.903, 3.627, 10.57], [6.714, 6.024, 16.239], [2.021, 5.082, 5.228], [1.091, 3.98, 6.026], [0.877, 6.052, 12.279], [3.433, 4.945, 13.026], [6.965, 6.523, 6.776], [9.075, 10.002, 9.629], [6.1, 4.196, 9.463], [1.188, 6.433, 9.44], [5.476, 10.496, 8.376], [7.772, 6.943, 9.017], [4.266, 1.364, 6.414], [8.49, 2.088, 6.783], [3.159, 6.142, 5.758], [2.283, 10.496, 5.442], [5.488, 1.115, 9.57], [0.396, 4.288, 10.594], [1.627, 2.057, 10.331], [4.136, 7.76, 10.623], [9.384, 10.019, 6.403], [2.674, 8.983, 5.956], [4.204, 9.258, 6.534], [2.622, 1.268, 6.426], [8.585, 3.684, 6.44], [8.774, 4.814, 7.62], [2.877, 6.382, 7.345], [2.494, 0.903, 9.588], [6.706, 0.15, 6.207], [2.934, 7.616, 5.074], [1.292, 8.655, 6.788], [2.096, 8.32, 12.319], [8.154, 0.487, 6.934], [1.854, 2.555, 5.848], [8.267, 8.987, 10.59], [2.781, 4.386, 9.406], [4.448, 6.094, 12.552], [6.084, 2.578, 9.255], [9.471, 7.399, 7.006], [5.455, 3.044, 13.718], [7.084, 4.106, 5.849], [6.67, 7.082, 11.377], [5.45, 0.319, 12.394], [6.131, 0.526, 10.924], [2.105, 8.136, 15.187], [10.009, 3.853, 5.593], [5.543, 4.683, 7.996], [4.193, 9.836, 12.225], [9.399, 6.642, 10.874], [8.017, 7.398, 10.528], [5.15, 5.221, 10.294], [3.214, 8.94, 11.321], [2.164, 1.002, 7.986], [5.134, 6.569, 11.165], [2.068, 5.464, 8.409], [6.548, 10.249, 13.389], [3.959, 1.464, 9.891], [4.06, 3.872, 14.086], [8.352, 6.4, 7.638], [6.032, 5.204, 6.522], [10.206, 9.215, 8.78], [9.693, 3.274, 22.186], [2.187, 10.135, 21.568], [10.03, 3.211, 18.192], [6.174, 3.852, 12.512], [7.239, 8.498, 17.496], [0.335, 8.534, 19.645], [3.63, 8.535, 22.016], [0.491, 4.015, 14.574], [7.053, 1.887, 21.325], [9.214, 8.708, 18.446], [10.271, 8.618, 23.831], [6.231, 3.697, 20.872], [2.218, 1.54, 23.492], [3.398, 1.498, 21.83], [8.005, 9.94, 14.55], [5.166, 5.568, 20.968], [8.823, 1.703, 17.429], [4.447, 3.317, 21.982], [9.004, 1.356, 21.982], [0.934, 0.07, 19.84], [7.95, 8.982, 20.144], [7.128, 4.691, 22.727], [6.25, 10.403, 20.902], [1.336, 5.482, 16.66], [10.084, 6.968, 21.945], [7.53, 7.681, 23.757], [6.255, 6.555, 22.806], [2.495, 3.292, 17.936], [10.198, 10.11, 21.691], [1.822, 3.49, 21.693], [2.298, 8.586, 23.646], [10.361, 1.739, 20.35], [4.515, 4.464, 16.704], [0.944, 6.861, 23.406], [2.041, 6.75, 21.707], [2.309, 1.774, 20.009], [6.607, 7.342, 19.64], [2.732, 5.129, 19.833], [2.21, 4.966, 23.715], [2.533, 4.085, 15.953], [8.556, 6.787, 18.796], [7.497, 0.337, 16.293], [3.748, 1.608, 18.522], [9.394, 10.135, 13.167], [9.037, 5.178, 21.947], [6.55, 5.238, 18.945], [1.064, 3.433, 19.589], [2.183, 7.504, 17.832], [1.522, 6.912, 19.731], [3.341, 5.111, 22.007], [0.83, 3.323, 23.387], [5.033, 8.283, 16.343], [8.7, 8.478, 22.352], [10.213, 1.358, 23.674], [3.837, 8.744, 18.025], [10.582, 5.256, 19.838], [7.671, 3.526, 17.241], [7.697, 10.271, 22.35], [4.437, 5.053, 18.672], [10.234, 5.149, 23.727], [5.606, 9.309, 19.124], [5.714, 8.326, 21.569], [7.697, 6.742, 21.335], [3.169, 8.194, 20.069], [4.259, 6.702, 23.068], [4.625, 10.459, 22.254], [10.152, 7.991, 16.864], [7.354, 0.843, 18.729], [8.6, 4.804, 18.601], [4.678, 1.008, 20.136], [5.035, 3.22, 19.214], [1.005, 10.208, 23.28], [7.563, 4.34, 10.243], [2.018, 2.203, 15.493], [9.965, 0.15, 18.253], [2.525, 10.348, 18.448], [6.318, 3.102, 15.042], [10.291, 5.293, 13.608], [7.824, 3.81, 11.922], [6.423, 10.262, 17.68], [4.805, 0.36, 17.276], [1.1, 7.215, 16.339], [10.604, 6.814, 14.478], [7.414, 8.15, 14.946], [9.634, 1.531, 15.519], [8.821, 4.835, 12.858], [2.544, 5.738, 14.128], [0.486, 2.247, 14.657], [6.328, 4.305, 16.313], [4.849, 6.993, 18.572], [8.224, 4.088, 20.365], [4.914, 1.668, 13.097], [8.287, 2.143, 12.209], [1.655, 7.3, 13.673], [9.661, 1.043, 12.196]]}, "run_times": ["melt and quench of 2 cells with the learned potential PET-MAD, 64 runs (167 atoms): 1,915 to 5,042 s each on 4 vCPUs (AMD EPYC, Intel Xeon).", "r²SCAN relaxation, 128 runs (167 atoms): 102 to 1,306 s each on 16 vCPUs (AMD EPYC, Intel Xeon).", "HSE06 single point, 4 runs (167 atoms): 376 to 426 s each on 16 vCPUs (AMD EPYC)."]}